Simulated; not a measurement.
{"formula": "NbSe2IBr", "space_group": "P-1", "property": "Bader charges", "method": {"name": "r²SCAN+rVV10, with Bader's analysis of the density", "program": "our DFT code", "known_error": "In our tests on over 100 crystals, our DFT code's and VASP's mean charges of an element differed by 0.01 e in the median, and by about 0.3 e at most, in perchlorates, where our DFT code's match a calculation with all the electrons."}, "notes": ["A Bader charge is not an oxidation state: in a salt it's usually smaller, and in an alloy it also counts how the atoms share the space.", "Our own script averages the atoms' charges, and gives any maximum of the density on a bond between two like atoms of a non-metal or metalloid to those atoms.", "The values leave out spin–orbit coupling.", "The remaining notes are on the crystal's structure and ground state.", "The gap in r²SCAN+rVV10 is typically 20 to 30% too narrow, by our tests."], "values": {"mean_charges_e": {"Nb": 1.57, "Se": -0.28, "I": -0.43, "Br": -0.58}, "mean_basin_volumes_Å3": {"Nb": 13.6, "Se": 27.7, "I": 40.0, "Br": 31.2}}, "structure": {"cell": {"a": 6.782, "b": 6.975, "c": 7.712, "alpha": 112.53, "beta": 92.79, "gamma": 119.45}, "sites": [["Nb", "2i", 0.1291, 0.3825, -0.0009], ["Se", "2i", 0.0989, 0.6751, 0.3221], ["Se", "2i", 0.2388, 0.7099, 0.8715], ["I", "2i", 0.201, 0.1683, 0.247], ["Br", "2i", 0.4023, 0.2623, 0.7789]], "relaxed_in": "r²SCAN+rVV10", "starting_structure": "a calculated one, made by putting other elements into a structure from the Materials Project or the Crystallography Open Database and relaxing it with the learned potential PET-OMat"}, "ground_state": {"method": "r²SCAN+rVV10", "program": "our DFT code", "energy_above_hull_meV_per_atom": 1, "magnetic_order": "none"}, "run_times": {"this_property": ["Our DFT code, r²SCAN+rVV10 single point with Bader charges (10 atoms, 168 k-points): 24 s on 16 vCPUs (Intel Xeon)."]}}